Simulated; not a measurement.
{"formula": "Ti4NbMn5", "space_group": "P4/mmm", "property": "magnetocrystalline anisotropy and orbital moments", "method": {"name": "r²SCAN with spin–orbit coupling, in the projected form, by second variation, summed by tetrahedra", "program": "dft", "known_error": "On 20 ferromagnetic metals in our tests, given their measured structures and orders, it had the measured easy direction for 16 and the anisotropy constant within a factor of two for 10, but another order can reverse its sign. r²SCAN has no unique form for spins that can tilt. On 60 random magnets with small cells, in the DFT code but with smearing, older PAW data and coarser k-meshes, the spin–orbit part in its multicollinear form, which we trust less, differed from the projected form's by a median of 21%, and had the other sign for 6. In the projected form, second variation came within 10% of self-consistent runs for 56 of the 58 of those that had both."}, "notes": ["The anisotropy is for 0 K, and includes the dipolar energy. We haven't tested the orbital moments against measurements.", "An element's sites are numbered as they come in the structure.", "The remaining notes are on the crystal's structure and ground state.", "r²SCAN can give a metal moments that are too large, or that the real one lacks, and can choose the wrong order."], "caution": "The crystal's structure or ground state is in some doubt; see the notes after the results.", "structure": {"cell": {"a": 3.028, "c": 15.204}, "sites": [["Ti", "2g", 0, 0, 0.1946], ["Ti", "2g", 0, 0, 0.4043], ["Nb", "1a", 0, 0, 0], ["Mn", "1d", 0.5, 0.5, 0.5], ["Mn", "2h", 0.5, 0.5, 0.1004], ["Mn", "2h", 0.5, 0.5, 0.3]], "relaxed_in": "r²SCAN", "starting_structure": "a calculated one from the Alexandria database"}, "values": {"anisotropy_constant_MJ_per_m3": -0.22, "anisotropy_energy_meV_per_magnetic_atom": -0.064, "easy_plane_at_right_angles_to": "c", "direction_is_clear_of_the_k_point_error": true, "field_that_turns_it_out_of_the_plane_T": 1.7, "spin_magnetisation_T": 0.32, "orbital_moments_μB": {"spins along c": {"Ti1": -0.009, "Ti2": -0.009, "Nb": -0.007, "Mn1": 0.011, "Mn2": 0.007, "Mn3": 0.008}, "spins along a": {"Ti1": -0.011, "Ti2": -0.009, "Nb": -0.007, "Mn1": 0.011, "Mn2": 0.006, "Mn3": 0.009}}}, "ground_state": {"method": "r²SCAN", "program": "dft", "energy_above_hull_meV_per_atom": null, "magnetic_order": "ferrimagnetic", "kind_of_order_is_decided_in_this_method": false}, "notes_on_the_results": {"notes": ["Spin–orbit coupling is added to the collinear state by second variation. In r²SCAN the spin moments within atomic spheres are Ti1 −0.59, Ti2 −0.78, Nb −0.25, Mn1 1.54, Mn2 0.52, Mn3 2.79 μB. The magnetic atoms are taken to be those of Mn1 and Mn3.", "The spins lie in the plane at right angles to c. Along c they cost 0.064 meV per magnetic atom more, so K = −0.222 MJ/m³, to within about 0.008 from the k-points and how they are summed.", "In meV per magnetic atom, the energy along a less that along c is made of −0.044 from spin–orbit coupling in second variation with smearing, −0.002 from removing the smearing and −0.018 from the dipolar fields between the atoms (without a sample's shape). Half the change in each element's spin–orbit energy is Ti −0.002, Nb −0.011, Mn −0.031. That splits what two elements cause together equally between them, and would add up to the first part if second order were exact.", "Orbital moments are means over a site's atoms, projected on orthogonalised (Löwdin) atomic orbitals, in second variation, and positive where parallel to the atom's spin.", "As a magnet it has no easy axis, and so no magnetic hardness.", "The dipolar part is summed over the spin density of the run without spin–orbit coupling. It leaves out each atom's field on itself, taking an atom to be all the points that lie nearest to it. With touching spheres as the atoms, it would be −0.017 meV per magnetic atom, in place of −0.018.", "In its projected form, r²SCAN sees the spin density only along the direction that is being tested, so a tilt of the spins away from that direction has no exchange field.", "The finest k-mesh has 2,304 points. The directions' energies are summed on it by tetrahedra, which have no smearing but converge more slowly with the k-mesh. The density, the spin and orbital moments and the elements' shares have a Gaussian smearing of 0.1 eV. The PAW data and the cutoff, of 528 eV, are the defaults of the DFT code.", "The remaining notes are on the crystal's structure and ground state.", "The magnetic order is undecided, since the lowest states are too close to rank with confidence.", "The energy above the hull isn't given."]}, "run_times": {"this_property": ["r²SCAN single point (10 atoms, 288 k-points, spin-polarised): 61 s on 4 vCPUs (Intel Xeon).", "NumPy and SciPy, dipolar sum over the spin density: 11 s on 4 vCPUs (Intel Xeon).", "r²SCAN single point with force-theorem magnetic anisotropy, continued from the converged state (10 atoms, 288 k-points, 2,304-point k-mesh for the non-self-consistent bands, spin-polarised): 6.3 min on 4 vCPUs (Intel Xeon).", "Together these used 30 vCPU-minutes."]}}